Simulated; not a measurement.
{"formula": "Ag3RhF6", "space_group": "C2/m", "property": "surface energy and band edges", "of": {"face": "(1 0 0)", "termination": "F, with Ag at 0.23 Å beneath it as cut"}, "method": {"name": "r²SCAN on a slab, with HSE06 for the band edges that are marked so", "program": "dft", "known_error": "In our tests on ten faces, ionisation energies were on average 0.4 eV off in HSE06 and 0.8 in r²SCAN, and up to 1.1 and 1.7 too low (MgO), and seven faces' affinities 0.3 and 0.4 eV off on average, and up to 0.9 and 1.2; the surface energy is untested."}, "notes": ["The cut breaks 17.1 Ag–F (2.41 to 2.49 Å) bonds per nm², for the two new faces together.", "The slab is bare and stoichiometric. A learned potential (PET-OMat) chose its cut and starting positions, from which r²SCAN relaxed it, with its middle held. A reconstruction may have been missed.", "The remaining notes are on the crystal's structure and ground state.", "r²SCAN puts Cu's and Ag's filled d levels too high, so such a compound's gap is typically 1 to 2 eV too narrow, and can close."], "structure": {"cell": {"a": 9.746, "b": 5.559, "c": 6.318, "beta": 126.3}, "sites": [["Ag", "2a", 0, 0, 0], ["Ag", "4i", 0.3005, 0, 0.8139], ["Rh", "2d", 0, 0.5, 0.5], ["F", "4i", 0.2717, 0, 0.4261], ["F", "8j", 0.0796, 0.2585, 0.7804]], "relaxed_in": "r²SCAN", "starting_structure": "a calculated one from the Alexandria database", "slab": {"atoms": 50, "thickness_A": 19.6, "surface_cell": {"a": 5.56, "b": 6.32, "gamma": 90.0}}}, "values": {"surface_energy_J_per_m2": 0.4, "ionisation_energy_eV": 6.29, "electron_affinity_eV": 5.12, "ionisation_energy_hse06_eV": 7.4, "electron_affinity_hse06_eV": 4.72, "gap_at_face_eV": 1.17, "tensile_surface_stress_averaged_over_directions_N_per_m": 0.7, "outer_atoms_move_out_from_slab_middle_A": {"F": -0.02}}, "ground_state": {"method": "r²SCAN", "program": "dft", "energy_above_hull_meV_per_atom": 0, "magnetic_order": "none"}, "run_times": {"this_property": ["The learned potential PET-OMat, first guess at the structure, which DFT may not use (10 atoms): 9 s on 4 vCPUs (AMD EPYC).", "The learned potential PET-OMat, screening and relaxations of candidate slabs, 3 runs (at most 128 atoms): from 83 s (1 face) to 7.2 min (14 faces) on 16 vCPUs, summing to 11 min.", "r²SCAN relaxation in a fixed cell, 6 runs (cell with vacuum): from 15 s (30 atoms, 9 k-points, 5 steps) to 49 s (50 atoms, 9 k-points, 10 steps) on 16 vCPUs (AMD EPYC), summing to 3.1 min.", "r²SCAN single point, 5 runs (cell with vacuum): from 13 s (30 atoms, 16 k-points) to 36 s (60 atoms, 12 k-points) on 16 vCPUs (AMD EPYC), summing to 2.0 min.", "r²SCAN single point, 5 runs: from 9 s (10 atoms, 112 k-points) to 33 s (30 atoms, 16 k-points, cell with vacuum) on 4 vCPUs (AMD EPYC), summing to 83 s.", "r²SCAN single point with band energies, 2 runs (50 atoms, 16 k-points, cell with vacuum): 58 s (bands at 38 k-points) and 75 s (bands at 22 k-points) on 16 vCPUs (AMD EPYC).", "r²SCAN single point with band energies, 2 runs (10 atoms, bands at 1 k-point): 7 s (60 k-points) and 9 s (5×5×5 k-mesh) on 4 vCPUs (AMD EPYC).", "HSE06 single point with band energies (10 atoms, 5×5×5 k-mesh, bands at 1 k-point): 16 s on 16 vCPUs (AMD EPYC).", "HSE06 single point (30 atoms, 6 k-points, cell with vacuum): 33 s on 16 vCPUs (AMD EPYC).", "Together these used 5.1 vCPU-hours.", "These runs were for 4 cuts of its faces together."]}}